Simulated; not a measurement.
{"formula": "Mg2Ga6Ge", "space_group": "Immm", "property": "relaxed structure and formation energy", "method": {"name": "r²SCAN", "program": "dft", "known_error": "On alloys and other crystals with few anions or none in our tests, it missed measured formation enthalpies by 0.05 eV per atom and volumes by 1.5% on average. Its competing phases and elements may have used any of our builds. Put on one zero, their energies agreed within 0.13 meV per atom in nine of ten, but about one magnetic run in fifty ended in another state."}, "notes": ["A learned potential took the relaxation's first steps, and DFT finished it. No distortion of lower symmetry was looked for, except any that an order of spins or orbitals brings, so the crystal may be unstable against one.", "The hull is built from a list of measured and predicted phases of these elements, in the same method. Most of those were relaxed by a learned potential and then loosely by DFT, which in a few left the potential's cell as it was.", "The states at the Fermi level are averaged over about 0.1 eV.", "A label such as Ga1 counts that element's sites, in the structure's order.", "The formation energy is relative to hcp Mg, α-Ga and diamond Ge.", "Our list of phases has no other structure of this formula, so none was compared."], "values": {"formation_energy_eV_per_atom": 0.044, "energy_above_hull_meV_per_atom": 161, "cohesive_energy_eV_per_atom": 2.66, "band_gap_eV": 0.0, "states_at_fermi_level_per_eV_per_atom": 0.33, "unenhanced_sommerfeld_coefficient_mJ_per_K2_per_mol_of_atoms": 0.77, "density_g_per_cm3": 5.44, "volume_Å3_per_atom": 18.32, "magnetic_order": "none", "dimensions_of_bonding": 3, "is_polar": false, "nearest_neighbours_Å": {"Ga–Ga": 2.72, "Ga–Ge": 2.79, "Mg–Ge": 2.93}, "neighbours": {"Mg": "2 Ge at 2.93 Å, 8 Ga (4 at 2.97 and 4 at 3.07 Å) and 3 Mg (2 at 2.98 and 1 at 3.35 Å)", "Ga1": "8 Ga (2 at 2.87, 2 at 2.98 and 4 at 3.01 Å) and 4 Mg at 2.97 Å [cuboctahedron]", "Ga2": "8 Ga at 2.72 to 3.01 Å, 1 Ge at 2.79 Å and 2 Mg at 3.07 Å", "Ge": "4 Ga at 2.79 Å, 4 Mg at 2.93 Å and 2 Ge at 2.98 Å"}, "lowest_mixture_of_other_formulas": [{"formula": "Ga", "share_of_atoms": 0.667}, {"formula": "Mg2Ge", "space_group": "Fm-3m", "share_of_atoms": 0.333, "formation_energy_eV_per_atom": -0.351, "structure_is_from": "the Materials Project"}], "energy_above_that_mixture_meV_per_atom": 161}, "structure": {"cell": {"a": 2.975, "b": 8.392, "c": 13.203}, "sites": [["Mg", "4g", 0, 0.3001, 0], ["Ga", "4i", 0, 0, 0.3529], ["Ga", "8l", 0, 0.3368, 0.3162], ["Ge", "2b", 0, 0.5, 0.5]], "relaxed_in": "r²SCAN", "before_relaxation": {"source": "a calculated one from the Alexandria database", "space_group": "Immm", "cell": {"a": 2.888, "b": 8.489, "c": 13.957}, "sites": [["Mg", "4g", 0, 0.3038, 0], ["Ga", "4i", 0, 0, 0.3494], ["Ga", "8l", 0, 0.3356, 0.3204], ["Ge", "2b", 0, 0.5, 0.5]]}}, "notes_on_the_results": {"notes": ["No moments survive from a start with parallel spins."]}, "run_times": {"relaxation_and_ground_state": ["The learned potential PET-MAD, first guess at the structure, which DFT may not use (9 atoms): 16 s on 4 vCPUs (AMD EPYC).", "r²SCAN single point, 4 runs (9 atoms): from 10 s (216 k-points, light settings) to 20 s (576 k-points) on 4 vCPUs (AMD EPYC), summing to 54 s.", "r²SCAN relaxation, 2 runs (9 atoms): 12 s (216 k-points, 7 steps) and 17 s (576 k-points, 6 steps) on 16 vCPUs (AMD EPYC).", "r²SCAN single point with band energies (9 atoms, 320 k-points, bands at 233 k-points): 11 s on 16 vCPUs (AMD EPYC).", "Together these used 15 vCPU-minutes."]}}